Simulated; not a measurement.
{"formula": "Sc4C2SbS", "space_group": "P-6m2", "property": "optical response and colour of a metal", "method": {"name": "r²SCAN", "program": "dft", "known_error": "In our tests on 21 metals, its reflectance near 633 nm missed the measured one by 4 percentage points in the median, but by 19 to 28 in copper, TiN and AuAl₂, and in an earlier test by 38 in VN."}, "notes": ["The spectrum is that of independent particles, without local fields or spin–orbit coupling. The free electrons' damping isn't calculated, but taken as 0.1 eV. The transitions between bands are smeared by 0.1 eV, and their lifetimes, which would smooth peaks and dips, are left out.", "A reflectance is a flat surface's at normal incidence, and the colour is that of its mirror reflection in daylight. They and ε are means over polarisations. The film is free-standing and has that mean ε, and the sunlight is AM1.5G. The sphere is far smaller than the wavelength, and a value for a range is a mean over photon energy.", "The lowest plasmon is taken as the first energy at which ε₁ rises through zero with an ε₂ under 2, or under 5 if that zero is sharp. The strongest peak of energy loss can lie far higher. Over 8 eV ε₁ often grazes zero, so the plasmon can be many eV wide, and another zero could have counted. Its energy hasn't been tested against measurement."], "structure": {"cell": {"a": 3.436, "c": 13.053}, "sites": [["Sc", "2g", 0, 0, 0.366], ["Sc", "2h", "1/3", "2/3", 0.181], ["C", "2i", "2/3", "1/3", 0.2703], ["Sb", "1a", 0, 0, 0], ["S", "1d", "1/3", "2/3", 0.5]], "relaxed_in": "r²SCAN", "starting_structure": "a calculated one from the Open Quantum Materials Database"}, "values": {"unscreened_plasma_energy_of_free_electrons_eV": 3.36, "least_unscreened_plasma_energy_over_polarisations_eV": 0.73, "polarisation_of_plasmon_and_onset": "across c", "lowest_plasmon_eV": 10.08, "interband_onset_eV": null, "reflectance_percent": {"450 nm": 42, "550 nm": 42, "633 nm": 41, "650 nm": 42}, "permittivity_at_633_nm": {"ε1": 6.6, "ε2": 9.9}, "interband_ε2": {"0.5 eV": 13, "0.75 eV": 17, "1 eV": 21, "1.25 eV": 9.5, "1.5 eV": 9.7, "2 eV": 9.9, "3 eV": 7.9, "5 eV": 8.1}, "colour_CIELAB": {"L*": 71, "a*": -3, "b*": 0, "C*": 3}, "sunlight_absorbed_by_an_opaque_piece_percent": 54, "daylight_through_a_10_nm_film_percent": 35, "width_of_hyperbolic_range_eV": 0.02, "absorption_of_a_small_sphere_in_water_um2_per_um3": {"400 to 700 nm": 18, "700 to 1350 nm": 6.9}, "mean_interband_ε2_from_800_to_2500_nm": 15}, "ground_state": {"method": "r²SCAN", "program": "dft", "energy_above_hull_meV_per_atom": 1, "magnetic_order": "none"}, "notes_on_the_results": {"notes": ["The free electrons' plasma energy is 3.36 eV (4.1 across c and 0.7 along c). The plasmon is given for light polarised across c, where the crystal conducts best. That polarisation's ε₁ first rises through zero at 0.69 eV, but with an ε₂ of 16 that is too damped to count as a plasmon. The lowest zero that is sharp, or has little loss, is the plasmon at 10.08 eV.", "Up to 8 eV, the mean ε₂ of the transitions between bands has local peaks of 35 at 0.9 eV, 13 at 2.4 eV and 9.7 at 4.3 eV. For light polarised across c, the ε₂ of the transitions between bands is already over 1 at 0.3 eV, the lowest energy that is looked at, so no onset is given. A clear window, in which it stays under 1 just above the plasmon, is looked for only where the plasmon lies under 5 eV.", "Between 0.5 and 5 eV, a small sphere of it in water absorbs with its most prominent peak at 2.97 eV, where its cross-section for each volume is 30 μm² per μm³ and ε is −0.44 + 7.1i for the polarisation that absorbs most. By 5 eV that cross-section has risen further, to 45. The sphere's plasmon needs ε₁ near −3.5 and a small ε₂.", "From 0.87 eV to 1.66 eV, ε₁ is negative for one polarisation and positive for another, and that is the widest of several such stretches. But to count as hyperbolic it has to be larger in size than ε₂ in both, and no such range is 0.05 eV wide. Within that stretch it comes nearest at 1.08 eV, where ε is −18 + 20i across c and 12 + 4.3i along c."]}, "run_times": {"this_property": ["r²SCAN single point with independent-particle optics (8 atoms, 676 k-points, 61 empty bands, k·p interpolation between the k-points): 28 min on 4 vCPUs (AMD EPYC)."]}}